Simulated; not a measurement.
{"material": "amorphous C₆₅Si₁₇N₁₁H₇ at 2.891 g/cm³", "nominal_atomic_percent": {"C": 65.0, "H": 7.0, "N": 11.0, "Si": 17.0}, "how_its_cells_were_made": "Learned potentials (NEPs) cooled 6 melts of about 104 atoms (starting temperature 4000 K) at 8.8 to 35 K/ps, at the stated density. Of several coolings of each, the amorphous one of lowest energy was annealed by the learned potential PET-MAD. The amorphous ones were 6 from NEP89. VASP, in r²SCAN+rVV10 without spin, then relaxed each glass's atoms at 0 K. Springs hindered gas molecules from forming while it was hot. The density is an input. So fast a quench leaves far more dangling bonds than a real film has, and the composition may really crystallise or unmix.", "caution": "Some of these results are doubtful; see the notes after them.", "cell": "Number 3 of 6. One cell's values scatter about the glass's.", "atoms_in_the_cell": {"C": 66, "H": 7, "N": 11, "Si": 17}, "structure": {"method": "A learned potential's quench, last relaxed in r²SCAN+rVV10 by our DFT code.", "cubic_cell_side_angstrom": 9.368, "positions_angstrom": {"C": [[6.83, 3.32, 6.91], [5.42, 2.0, 2.04], [6.9, 7.26, 9.08], [6.74, 0.84, 6.85], [3.2, 2.81, 4.79], [8.18, 6.11, 1.74], [3.92, 3.96, 4.67], [4.16, 8.06, 3.19], [7.15, 9.08, 6.07], [7.02, 5.24, 0.93], [4.75, 3.83, 3.52], [8.52, 2.03, 3.34], [0.04, 0.31, 0.16], [1.73, 2.08, 6.58], [4.69, 6.2, 0.2], [6.06, 3.0, 1.21], [8.89, 1.8, 0.09], [0.39, 2.09, 7.18], [8.9, 9.26, 8.16], [6.47, 0.94, 2.72], [4.04, 7.59, 0.55], [7.41, 7.5, 2.37], [0.03, 0.66, 7.04], [1.07, 4.02, 5.14], [6.31, 7.72, 7.87], [3.49, 1.87, 3.66], [4.92, 7.17, 6.01], [8.31, 6.89, 8.81], [0.53, 2.34, 3.18], [6.69, 1.99, 4.84], [6.21, 0.71, 4.17], [5.43, 6.11, 2.95], [7.33, 4.67, 8.93], [4.58, 6.77, 3.79], [7.9, 1.09, 2.59], [7.8, 6.61, 4.61], [7.5, 7.88, 6.83], [2.52, 7.56, 0.82], [0.33, 2.69, 8.55], [3.62, 5.12, 5.54], [7.04, 8.92, 4.65], [7.38, 4.33, 6.11], [2.65, 1.45, 0.74], [7.64, 2.8, 4.23], [6.54, 2.09, 6.25], [4.53, 2.58, 2.98], [1.03, 3.5, 3.73], [7.74, 4.16, 4.73], [2.03, 2.94, 5.62], [4.55, 5.99, 8.13], [6.33, 4.24, 1.73], [6.12, 6.43, 0.64], [5.98, 7.09, 1.97], [5.21, 6.87, 7.35], [8.79, 7.85, 7.76], [7.74, 5.53, 6.74], [7.48, 7.78, 3.88], [6.71, 3.56, 8.32], [4.34, 6.34, 5.15], [4.84, 8.09, 1.83], [7.91, 5.61, 8.13], [9.16, 6.65, 0.68], [7.69, 6.67, 5.99], [6.06, 2.61, 9.19], [5.61, 4.72, 2.85], [8.12, 5.33, 4.02]], "H": [[9.21, 3.66, 8.47], [9.07, 2.6, 6.52], [4.24, 5.41, 0.8], [8.74, 2.3, 1.04], [0.1, 7.62, 1.08], [5.36, 8.06, 5.64], [0.21, 4.07, 5.78]], "N": [[3.27, 3.49, 8.41], [8.76, 5.29, 2.75], [1.99, 6.08, 3.24], [1.44, 9.01, 3.15], [2.13, 8.7, 7.82], [1.75, 5.83, 7.86], [0.29, 0.16, 5.86], [4.23, 0.88, 7.71], [1.37, 7.17, 5.51], [1.66, 4.5, 0.99], [3.04, 9.25, 5.37]], "Si": [[2.8, 0.59, 6.86], [1.18, 7.37, 7.17], [7.28, 1.06, 8.71], [1.4, 8.8, 4.88], [1.99, 1.3, 2.56], [1.85, 9.21, 0.09], [4.26, 0.25, 4.25], [1.93, 5.69, 4.92], [1.09, 4.81, 2.54], [8.03, 9.13, 1.37], [1.91, 3.07, 0.04], [1.52, 6.05, 0.2], [4.22, 2.11, 8.92], [4.86, 8.89, 8.57], [2.39, 7.63, 2.64], [5.55, 0.31, 1.23], [3.26, 4.94, 7.44]]}}, "density": {"method": "It's an input.", "g_per_cm3": 2.89}, "pressure": {"method": "The static pressure at that density, in r²SCAN+rVV10 by our DFT code.", "known_error": "It was within 1.5 GPa of VASP's in 19 films. It depends on the quench, and isn't a prediction of a deposited film's stress.", "caution": "Some of these results are doubtful; see the notes after them.", "gpa": 10.5, "notes_on_the_results": {"caution": ["At this density the quenched network is strongly compressed, so the values below aren't those of a film that is free of stress."]}}, "thermal_conductivity": {"method": "Calculated by the harmonic theory of Allen and Feldman, in r²SCAN+rVV10 without spin, by our plane-wave PAW DFT code. That relaxed the cell's atoms again at its volume, to 0.003 eV/Å, and found its force constants by perturbation theory, at 500 eV and the k-point (¼, ¼, ¼). They were interpolated to 4×4×4 wavevectors. The long-ranged forces of the Born charges are left out in this cell, where the filled and empty levels at that k-point, which may be a defect's, lie within 0.5 eV, and the levels there are smeared by 0.05 eV. A mode's diffusivity sums its couplings to the others by the heat flux, and we gave that sum's delta function a Gaussian's standard deviation of 2.5 meV, which is four spacings of the lower half of the modes. The modes have Bose–Einstein statistics, and the structure is frozen at every temperature. Anharmonicity, the long free paths of sound waves, any electrons' heat and a film's interfaces are left out.", "known_error": "It failed its check, and can read far too low. For 17 films of silicon nitride, silicon and carbon at room temperature, it gave a median 0.7 of the measured value, and 0.4 to 1.0 for eight in ten. It told them apart no better than one constant does. Hydrogenated silicon came out at a third of the measured value, and a bulk diamond-like carbon at under a tenth. Three carbon films read 0.8 to 1.5 at room temperature, and 0.4 to 0.9 at 100 K.", "cautions": ["Some of these results are doubtful; see the notes after them."], "at_300_k_w_per_m_k": 1.54, "along_x_y_and_z_at_300_k_w_per_m_k": [1.03, 1.7, 1.9], "by_temperature_w_per_m_k": {"100 K": 0.466, "150 K": 0.806, "200 K": 1.1, "250 K": 1.35, "300 K": 1.54, "400 K": 1.83, "500 K": 2.01, "600 K": 2.13}, "notes_on_the_results": {"cautions": ["In this cell, halving or doubling the Gaussian changes the value at 100 K by 26%."]}}, "notes_on_the_results": {"caution": ["Some or all of this glass's cells have partly unmixed, into domains about as wide as a cell. So the values can depend on the cell's size, and needn't be a uniform glass's."]}, "run_times": ["r²SCAN+rVV10 relaxation, perturbation theory and Allen–Feldman sums in our DFT code (101 atoms): 430 s on 16 vCPUs (AMD EPYC)."]}